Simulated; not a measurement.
{"formula": "WCr3Ir4", "space_group": "I4/mmm", "property": "relaxed structure and formation energy", "method": {"name": "r²SCAN", "program": "dft", "known_error": "On magnetic metals in our tests, it missed measured formation enthalpies by 0.08 eV per atom and volumes by 2% on average. Its competing phases and elements may have used any of our builds. Put on one zero, their energies agreed within 0.13 meV per atom in nine of ten, but about one magnetic run in fifty ended in another state."}, "notes": ["A learned potential took the relaxation's first steps, and DFT finished it. No distortion of lower symmetry was looked for, except any that an order of spins or orbitals brings, so the crystal may be unstable against one.", "The values with spin–orbit coupling rest on a further run, with no atom moved and the spins started along c. All the others leave it out.", "The hull is built from a list of measured and predicted phases of these elements, in the same method. Most of those were relaxed by a learned potential and then loosely by DFT, which in a few left the potential's cell as it was.", "In our tests the cohesive energies of 22 transition metals missed by 0.4 eV per atom on average, and a compound carries its elements' errors in proportion.", "The states at the Fermi level are averaged over about 0.1 eV.", "A label such as Cr1 counts that element's sites, in the structure's order.", "The formation energy is relative to bcc W, antiferromagnetic bcc Cr and fcc Ir.", "Our list of phases has no other structure of this formula, so none was compared.", "r²SCAN puts the magnetic metals Cr, Fe and Co too low in energy beside many of their compounds, so one that has been made can seem unstable, most of all where that element is among its competing phases. In our tests, the formation energies of CoSb, Co₂P, Zr₂Co, HfCo₂, FeGe, FeSi and Cr₃Si lay about 0.1 to 0.2 eV per atom above measured ones, but those of Pt's alloys with Cr or Fe (CrPt₃, FePt, FePt₃ and Fe₃Pt) lay about as far below.", "r²SCAN can give a metal moments that are too large, or that the real one lacks, and can choose the wrong order.", "r²SCAN's large moments on Cr made several metals' volumes over 5% too large in our tests."], "values": {"formation_energy_eV_per_atom": -0.248, "energy_above_hull_meV_per_atom": 14, "cohesive_energy_eV_per_atom": 6.11, "band_gap_eV": 0.0, "states_at_fermi_level_per_eV_per_atom": 0.71, "unenhanced_sommerfeld_coefficient_mJ_per_K2_per_mol_of_atoms": 1.67, "density_g_per_cm3": 16.44, "volume_Å3_per_atom": 14.0, "magnetic_order": "antiferromagnetic", "kind_of_order_is_decided_in_this_method": true, "net_moment_μB_per_formula_unit": 0.0, "formation_energy_with_spin_orbit_eV_per_atom": -0.244, "band_gap_with_spin_orbit_eV": 0.0, "states_at_fermi_level_with_spin_orbit_per_eV_per_atom": 0.76, "dimensions_of_bonding": 3, "is_polar": false, "nearest_neighbours_Å": {"Cr–Ir": 2.68, "W–Ir": 2.68}, "neighbours": {"W": "8 Ir at 2.68 Å and 4 Cr at 2.74 Å [cuboctahedron]", "Cr1": "8 Ir at 2.68 Å and 4 W at 2.74 Å [cuboctahedron]", "Cr2": "8 Ir (4 at 2.69 and 4 at 2.70 Å) and 4 Cr at 2.74 Å [cuboctahedron]", "Ir": "2 W at 2.68 Å, 6 Cr (2 at 2.68, 2 at 2.69 and 2 at 2.70 Å) and 4 Ir at 2.74 Å [cuboctahedron]"}, "shortest_distances_of_other_pairs_Å": {"W–W": 3.88}, "lowest_mixture_of_other_formulas": [{"formula": "CrIr", "space_group": "Pmma", "share_of_atoms": 0.75, "formation_energy_eV_per_atom": -0.249, "structure_is_by_analogy": true}, {"formula": "WIr", "space_group": "Pmma", "share_of_atoms": 0.25, "formation_energy_eV_per_atom": -0.301, "structure_is_from": "the Materials Project"}], "energy_above_that_mixture_meV_per_atom": 14}, "structure": {"cell": {"a": 3.879, "c": 14.881}, "sites": [["W", "2a", 0, 0, 0], ["Cr", "2b", 0, 0, 0.5], ["Cr", "4e", 0, 0, 0.2505], ["Ir", "8g", 0, 0.5, 0.1243]], "relaxed_in": "r²SCAN", "before_relaxation": {"source": "a calculated one from the Alexandria database", "space_group": "I4/mmm", "cell": {"a": 3.822, "c": 15.04}, "sites": [["W", "2a", 0, 0, 0], ["Cr", "2b", 0, 0, 0.5], ["Cr", "4e", 0, 0, 0.251], ["Ir", "8g", 0, 0.5, 0.1297]]}}, "run_times": {"relaxation_and_ground_state": ["The learned potential PET-OMat, first guess at the structure, which DFT may not use (8 atoms): 9 s on 4 vCPUs (AMD EPYC).", "r²SCAN single point, 10 runs: from 6 s (8 atoms, 100 k-points, spin-polarised) to 27 s (16 atoms, 196 k-points, spin-polarised, light settings) on 4 vCPUs, summing to 3.1 min.", "r²SCAN single point, 5 runs (16 atoms, spin-polarised): from 10 s (200 k-points, light settings) to 28 s (288 k-points, light settings) on 16 vCPUs (AMD EPYC), summing to 75 s.", "r²SCAN relaxation, 3 runs (spin-polarised): from 7 s (8 atoms, 400 k-points, 7 steps) to 15 s (16 atoms, 196 k-points, 6 steps) on 16 vCPUs, summing to 36 s.", "r²SCAN single point with band energies (16 atoms, 392 k-points, bands at 111 k-points, spin-polarised): 26 s on 16 vCPUs (AMD EPYC).", "r²SCAN single point with density of states (16 atoms, 98 k-points, 784-point k-mesh for the density of states, spin-polarised): 12 s on 16 vCPUs (AMD EPYC).", "r²SCAN+SOC single point with density of states (16 atoms, 98 k-points, 784-point k-mesh for the density of states): 54 s on 16 vCPUs (AMD EPYC).", "Together these used 67 vCPU-minutes."]}}